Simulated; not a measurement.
{"formula": "NiFeTeO6", "space_group": "P4_2nm", "property": "orbital make-up of the electronic states", "method": {"name": "r²SCAN+U (U = 2.4 eV on Ni and 2.5 eV on Fe), with Löwdin's projections of the states", "program": "our DFT code", "known_error": "In our tests on eleven compounds of Cr to Ni, VASP's U, which acts on other orbitals than our DFT code's, gave the d states 1 to 9 points more of the valence edge, in one made the lowest empty state another band's, and moved the d states' centre up by up to 0.4 eV and the anion's p down by up to 0.6 in the five where those were compared, while another choice of orbitals often changes a share by 10 to 60% of itself."}, "notes": ["Our DFT code projects the states on free atoms' orbitals, made orthogonal by Löwdin's method, and our own script averages over energy, so counts and shares are approximate.", "A shell's centre is the mean energy of the middle 80% of its filled states, over all its element's atoms, and its marks are the means around their 10% and 90% points. Its count includes its share of the bonds, so a formally empty shell has one too.", "What a shell has below the lowest energy that is counted, as in the 2s bands of N, O and F, is left out, so its count can be short.", "Energies are from the valence-band top, and states are counted down to −12 eV, or −17 for Te 5s. A shell may have gaps between its marks, so its centre is a mean and needn't be a level. Weight in a distant band can pull a mark far out, and the centre too.", "The U lowers the filled states of the shell that it acts on and raises the empty ones, so these figures depend on its size.", "The shares of the highest filled and the lowest empty state are means over any states that are degenerate with them. Those within 0.3 eV can differ, since a flatter band nearby can outweigh that state.", "The rest of the states lies in shells that aren't named, such as most elements' outer s, or in no orbital, as between the atoms. Most metals' empty p shells aren't projected on, so their neighbours' counts and shares take in part of that weight.", "These states are calculated without spin–orbit coupling, which would split Te 5p.", "The remaining notes are on the crystal's structure and ground state.", "In our tests on oxides, the gap in r²SCAN with a U missed measured ones by 0.5 eV on average, and was about as often too wide as too narrow.", "r²SCAN+U can choose the wrong magnetic order, or give one to a crystal that really has none."], "caution": "The crystal's structure or ground state is in some doubt; see the notes after the results.", "values": {"filled_shells": {"Ni 3d": {"electrons_per_atom": 8.1, "centre_eV": -3.15, "lower_mark_eV": -5.5, "upper_mark_eV": -1.0}, "Fe 3d": {"electrons_per_atom": 5.6, "centre_eV": -5.97, "lower_mark_eV": -7.5, "upper_mark_eV": -2.1}, "Te 5s": {"electrons_per_atom": 0.7, "centre_eV": -10.19, "lower_mark_eV": -10.5, "upper_mark_eV": -7.2}, "Te 5p": {"electrons_per_atom": 1.2, "centre_eV": -5.97, "lower_mark_eV": -7.5, "upper_mark_eV": -3.0}, "O 2p": {"electrons_per_atom": 5.0, "centre_eV": -3.18, "lower_mark_eV": -6.7, "upper_mark_eV": -0.8}}, "shares_within_0.3_eV_of_the_valence_band_top_percent": {"O 2p": 71, "Ni 3d": 21, "Fe 3d": 4, "the rest": 3}, "shares_within_0.3_eV_of_the_conduction_band_bottom_percent": {"O 2p": 67, "Ni 3d": 24, "Fe 3d": 6, "Te 5p": 1, "the rest": 3}, "shares_of_the_highest_filled_state_percent": {"O 2p": 68, "Ni 3d": 26, "Fe 3d": 3, "the rest": 3}, "shares_of_the_lowest_empty_state_percent": {"O 2p": 63, "Ni 3d": 28, "Fe 3d": 4, "Te 5p": 2, "the rest": 3}}, "structure": {"cell": {"a": 4.607, "c": 8.942}, "sites": [["Ni", "2a", 0, 0, 0], ["Fe", "2a", 0, 0, 0.3323], ["Te", "2a", 0, 0, 0.665], ["O", "4c", 0.1914, 0.1914, 0.5043], ["O", "4c", 0.1893, 0.1893, 0.8325], ["O", "4c", 0.1991, 0.1991, 0.1667]], "relaxed_in": "r²SCAN+U (U = 2.4 eV on Ni and 2.5 eV on Fe)", "starting_structure": "a calculated one from the Alexandria database"}, "ground_state": {"method": "r²SCAN+U", "program": "our DFT code", "energy_above_hull_meV_per_atom": 49, "magnetic_order": "antiferromagnetic", "kind_of_order_is_decided_in_this_method": false}, "notes_on_the_results": {"notes": ["The remaining notes are on the crystal's structure and ground state.", "The electrons with a U may settle in several states, and this is the lowest that a search found in this cell.", "The ground state's band edges weren't searched for again with spin–orbit coupling, so its gap with that may be too wide."]}, "run_times": {"this_property": ["Our DFT code, r²SCAN+U single point with density of states (36 atoms, 5×5×5 k-mesh, 9×9×9 k-mesh for the density of states, spin-polarised): 2.3 min on 16 vCPUs (AMD EPYC)."]}}